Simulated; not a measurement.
{"formula": "Ca2InNbO6", "space_group": "P2_1/c", "property": "the electronic and static permittivities, Born charges and optical vibrations at Γ", "method": {"name": "the dielectric response, starting from the crystal as relaxed in r²SCAN+D4", "program": "our DFT code", "run_in": "r²SCAN+D4", "as_run": ["Our DFT code calculated the response to a field by perturbation theory in r²SCAN, and the vibrations at Γ from displacements in r²SCAN+D4, for the relaxed crystal."], "by_quantity": ["birefringence: r²SCAN, of the electrons alone, at long wavelengths; in size", "electronic permittivity: r²SCAN", "refractive index: r²SCAN, of the electrons alone, at long wavelengths"], "in_general": "Perturbation theory gives the electronic permittivity and, except in most magnets, the Born charges. Where it can't take the ground state's functional, another stands in. Harmonic vibrations give the ions' part. Against measurements, r²SCAN's electronic permittivity was typically 5% off (HSE06's 2%), at worst 31% high or 66% low, and the top frequency 3%. Across 120 crystals, r²SCAN's static permittivity was typically 4% off below 20, and 21% above. Our DFT code gives the electrons' response and force constants. A repeat uses VASP. Our own scripts take slopes where runs give only forces or Berry phases, impose symmetry and sum rules, find the modes, and apply Gonze and Lee's formulas."}, "notes": ["Our DFT code calculated the response to a field by perturbation theory in r²SCAN, and the vibrations at Γ from displacements in r²SCAN+D4, for the relaxed crystal."], "values": {"electronic_permittivity": "4.38 (in r²SCAN)", "static_permittivity": 26.2, "refractive_index": "2.093 (in r²SCAN)", "birefringence": "0.028 (in r²SCAN)", "lowest_optical_vibration_at_Γ_in_cm⁻¹": 96, "highest_vibration_at_Γ_without_the_longitudinal_shift_in_cm⁻¹": 779, "highest_vibration_at_Γ_with_the_longitudinal_shift_in_cm⁻¹": 779}, "structure": {"cell": {"a": 5.499, "b": 5.711, "c": 9.638, "beta": 124.96}, "sites": [["Ca", "4e", 0.2621, -0.0556, 0.7475], ["In", "2a", 0, 0, 0], ["Nb", "2d", 0.5, 0, 0.5], ["O", "4e", 0.1542, -0.0409, 0.2608], ["O", "4e", 0.2595, 0.1895, 0.5519], ["O", "4e", 0.3746, 0.7119, 0.5599]], "relaxed_in": "r²SCAN+D4", "starting_structure": "a measured one from the Crystallography Open Database"}, "notes_on_the_results": {"notes": ["Electronic permittivity ε∞, with the ions held: 4.43 along b, and from 4.32 to 4.40 in the plane of a and c, with a mean of 4.38. Well below the gap and above the vibrations, the mean gives a refractive index of 2.093, and the birefringence is 0.028.", "Born charges in e, as means over directions: Ca +2.43 (principal values +2.25, +2.38 and +2.65), In +3.95, Nb +6.70, O1 −2.58 (principal values −4.07, −2.00 and −1.68), O2 −2.57 (principal values −4.06, −1.89 and −1.77), O3 −2.60 (principal values −4.21, −1.82 and −1.76).", "Static permittivity, with the ions free and the cell held: 22.5 along b, and from 22.2 to 33.8 in the plane of a and c, with a mean of 26.2. Of the 21.8 that the ions add to the mean, 3.46 comes from the vibration at 105 cm⁻¹ (kinetic energy 38% O, 37% In and 18% Nb), 2.77 from that at 202 cm⁻¹ (50% O, 36% In and 12% Nb) and 2.27 from that at 146 cm⁻¹ (36% Ca, 34% In and 25% O). The polar vibrations' mean frequency, weighted by what each adds and taken over inverse squares, is 172 cm⁻¹.", "Optical vibrations at Γ, without the longitudinal shift, run from 96 to 779 cm⁻¹, and number 57. The lowest one's kinetic energy is 30% Nb, 29% O, 27% In and 14% Ca, and the highest one's 100% O. With the field that a long polar wave brings, the polar vibrations reach 741 cm⁻¹ at most, so the highest frequency is still the 779 of one that isn't polar."]}, "run_times": {"this_calculation": ["Our DFT code, r²SCAN+D4 finite-difference Γ-point phonons with their ground state (20 atoms, 36 k-points): 4.9 min on 16 vCPUs (AMD EPYC).", "Our DFT code, r²SCAN DFPT permittivity and Born charges with their ground state (20 atoms, 36 k-points, 144-point k-mesh for the field's response in a reduced basis): 2.6 min on 16 vCPUs (AMD EPYC).", "Together these used 2.0 vCPU-hours."]}}